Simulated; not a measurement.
{"formula": "V12P7", "space_group": "P-6", "property": "orbital make-up of the electronic states", "method": {"name": "r²SCAN, with Löwdin's projections of the states", "program": "our DFT code", "known_error": "In our tests on 61 crystals, our DFT code and VASP agreed within 0.05 eV on a centre and 1 point on a share nine times in ten, but another choice of orbitals often changes a share by 10 to 60% of itself, and typically moves a centre by 0.1 eV, or by 0.3 for an early metal's d and 0.7 for a metal's p."}, "notes": ["Our DFT code projects the states on free atoms' orbitals, made orthogonal by Löwdin's method, and our own script averages over energy, so counts and shares are approximate.", "A shell's centre is the mean energy of the middle 80% of its filled states, over all its element's atoms, and its marks are the means around their 10% and 90% points. Its count includes its share of the bonds, so a formally empty shell has one too.", "Energies are from the Fermi level, and states are counted down to −17 eV. A shell may have gaps between its marks, so its centre is a mean and needn't be a level. Weight in a distant band can pull a mark far out, and the centre too.", "Densities of states are of both spins, and are converged to about 5%, except beside narrow peaks and in dips. Those at the Fermi level are averaged over about 0.1 eV, so beside a steep edge they take in its tail.", "The rest of the states lies in shells that aren't named, such as most elements' outer s, or in no orbital, as between the atoms. Most metals' empty p shells aren't projected on, so their neighbours' counts and shares take in part of that weight."], "structure": {"cell": {"a": 9.267, "c": 3.216}, "sites": [["V", "3j", 0.013, 0.2656, 0], ["V", "3j", 0.1304, 0.6273, 0], ["V", "3k", 0.2013, 0.1976, 0.5], ["V", "3k", 0.5105, 0.1324, 0.5], ["P", "1a", 0, 0, 0], ["P", "3j", 0.4417, 0.2846, 0], ["P", "3k", 0.1707, 0.4629, 0.5]], "relaxed_in": "r²SCAN", "starting_structure": "a calculated one from the Materials Project"}, "values": {"filled_shells": {"V 3d": {"electrons_per_atom": 4.1, "centre_eV": -2.34, "lower_mark_eV": -5.8, "upper_mark_eV": -0.5}, "P 3p": {"electrons_per_atom": 3.7, "centre_eV": -5.01, "lower_mark_eV": -6.9, "upper_mark_eV": -3.0}}, "states_at_the_fermi_level_per_eV_per_atom": 0.49, "mean_states_per_eV_per_atom_in_ranges_from_the_fermi_level": {"−1.5 to 0 eV": 0.61, "−0.3 to 0 eV": 0.45, "0 to 0.3 eV": 0.63, "0 to 1.5 eV": 1.17}, "shares_at_the_fermi_level_percent": {"V 3d": 90, "P 3p": 6, "the rest": 4}, "states_at_the_fermi_level_per_eV_per_atom_of_its_element": {"V 3d": 0.69, "P 3p": 0.074}}, "ground_state": {"method": "r²SCAN", "program": "our DFT code", "energy_above_hull_meV_per_atom": 0, "magnetic_order": "none"}, "notes_on_the_results": {"notes": ["Within 1.5 eV of the Fermi level the density of states, per eV and atom and averaged over about 0.1 eV, is highest (2.04) at the upper end of that range. Within 1.5 eV of the Fermi level it is lowest (0.41) at −0.10 eV."]}, "run_times": {"this_property": ["Our DFT code, r²SCAN single point with density of states (19 atoms, 275 k-points, 1,280-point k-mesh for the density of states): 59 s on 16 vCPUs (AMD EPYC)."]}}